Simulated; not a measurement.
{"formula": "Mn2Ru(CN)6", "space_group": "P-31m", "property": "refractive index and optical absorption", "method": {"name": "r²SCAN by independent particles, moved to HSE06's gap, without excitons, local fields, phonons or spin–orbit coupling", "program": "dft", "known_error": "We have no test on magnets, and in our tests on 54 other crystals with direct gaps over 1.2 eV, it missed the refractive index measured below the gap by 3% on average."}, "notes": ["In a magnet one shift for all transitions is crude, and those within an ion's own shell, which colour many such crystals, are missing.", "The onsets share the error of HSE06's gap. In our tests on 44 magnetic insulators of 3d metals, HSE06 missed the measured gap, mostly an edge of absorption, by 0.7 eV on average, and was usually too wide.", "The remaining notes are on the crystal's structure and ground state.", "r²SCAN can choose the wrong magnetic order, or give one to a crystal that really has none."], "caution": "The crystal's structure or ground state is in some doubt; see the notes after the results.", "values": {"refractive_index_at_long_wavelengths": 1.97, "electronic_permittivity": 3.89, "refractive_index_at_589_nm": 2.03, "refractive_index_at_589_nm_by_polarisation": {"across c": 1.94, "along c": 2.19}, "birefringence_at_long_wavelengths": 0.223, "birefringence_at_589_nm": 0.248, "abbe_number": 25, "onset_of_direct_absorption_at_1_per_μm_eV": 4.86, "onset_above_band_gap_eV": 0.32, "onset_of_direct_absorption_at_10_per_μm_eV": 4.94, "direct_absorption_at_589_nm_per_μm": 0, "efficiency_of_an_ideal_solar_cell_0.5_μm_thick_by_direct_absorption_percent": 0.0}, "structure": {"cell": {"a": 6.022, "c": 6.742}, "sites": [["Mn", "2c", "1/3", "2/3", 0], ["Ru", "1b", 0, 0, 0.5], ["C", "6k", 0.2577, 0, 0.3133], ["N", "6k", 0.3885, 0, 0.1842]], "relaxed_in": "r²SCAN", "starting_structure": "a calculated one from the Open Quantum Materials Database"}, "ground_state": {"method": "r²SCAN", "program": "dft", "energy_above_hull_meV_per_atom": 149, "magnetic_order": "antiferromagnetic"}, "notes_on_the_results": {"notes": ["Every transition is moved up by 1.46 eV, which makes the least direct gap 4.60 eV, as in HSE06. The band gap in HSE06 is 4.54 eV, and without phonons nothing is absorbed between the two.", "The transition across r²SCAN's least direct gap is forbidden or nearly so: its Kane energy 2|p|²/m is under 0.01 eV. The first transition at that point whose mean Kane energy is 1 eV or more lies 0.55 eV higher.", "The polarisations' onsets lie close together: their spread, from where one reaches 1 per μm to where all do, is 0.03 eV.", "Up to 12 eV, the mean ε₂, smoothed, has peaks of 4.7 at 5.9 eV, 4.5 at 7.3 eV, 4.9 at 8.1 eV and 5.0 at 10.1 eV.", "The remaining notes are on the crystal's structure and ground state.", "Without a U, the gap in r²SCAN of a compound with moments on an open d shell can be several times too narrow."]}, "run_times": {"this_property": ["HSE06 single point with band energies (30 atoms, 12 k-points, bands at 4 k-points, spin-polarised): 51 s on 16 vCPUs (AMD EPYC).", "r²SCAN single point with independent-particle optics, 2 runs (30 atoms, 96 k-points, spin-polarised): 16 s (1 k-point for the optics, 78 empty bands) and 8.9 min (121 empty bands) on 16 vCPUs (AMD EPYC).", "Together these used 2.7 vCPU-hours."]}}